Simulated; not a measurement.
{"formula": "Tl9SmTe6", "space_group": "I4/m", "property": "vacancy", "of": {"defect": "Sm vacancy", "ends_as": "Tl on Sm's site beside a vacancy of Tl", "charge": 0}, "method": {"name": "r²SCAN+rVV10 supercell, relaxed in a fixed cell", "program": "Our DFT code (and our DFT code for the ground state's spin–orbit coupling)", "known_error": "In 25 pure metals the vacancy's energy was 0.3 eV from the measured one on average and up to 1.1 eV off, and five vacancies other than O's in compounds with a gap were 0.2 to 1.1 eV too low; no alloy or metallic compound was checked, and of magnetic compounds only two oxides, whose O vacancies were 0.3 and 0.9 eV too high."}, "notes": ["It is in a supercell of 64 atoms that repeats every 12.6 Å.", "The 4f electrons of Sm are held in the core, so a vacancy's electrons or holes can't change their number here. If they do in the real crystal, the vacancy takes less energy.", "In the compound the chemical potential of Sm is at most its element's, and wherever it is lower, the vacancy costs less by as much.", "This functional tends to spread holes that may really be localised, with a distortion and a deep level, and no starting structure was made to localise a single one.", "Only the neutral defect was calculated, though in a crystal with a gap a charged one may cost less.", "The values leave out spin–orbit coupling.", "The remaining notes are on the crystal's structure and ground state.", "Sm is calculated as trivalent, with its 4f electrons held in the core, so their moment and levels are left out. Its PAW file is pslibrary's, regenerated with an added f projector that was set by agreement with VASP.", "Sm's empty 4f level may really lie below the conduction band, and narrow the gap.", "Without spin–orbit coupling, a narrow gap in r²SCAN+rVV10 of a compound of Sb, Te, Hg or Tl can be too wide as well as too narrow.", "With spin–orbit coupling a gap in r²SCAN+rVV10 is usually too narrow, so it needn't be nearer the real one than the gap without."], "caution": "Some of these results are doubtful; see the notes after them.", "structure": {"cell": {"a": 8.895, "c": 13.179}, "sites": [["Tl", "2a", 0, 0, 0], ["Tl", "16i", 0.1382, 0.3445, 0.1602], ["Sm", "2b", 0, 0, 0.5], ["Te", "4e", 0, 0, 0.2626], ["Te", "8h", 0.1748, 0.6511, 0]], "relaxed_in": "r²SCAN+rVV10", "starting_structure": "a calculated one from the Materials Project"}, "values": {"formation_energy_with_its_atom_put_in_its_element_eV": 4.66, "the_same_with_no_atom_moved_eV": 5.6, "element_as": "rhombohedral Sm (space group R-3m, with weak antiferromagnetic 5d moments in r²SCAN+rVV10; another order or stacking of that metal may lie slightly lower)", "change_of_net_moment_without_4f_moments_muB": null}, "ground_state": {"method": "r²SCAN+rVV10", "program": "Our DFT code, and our DFT code for spin–orbit coupling", "energy_above_hull_meV_per_atom": 0, "magnetic_order_without_4f_moments": "none"}, "notes_on_the_results": {"notes": ["The energy with no atom moved is rough, since it adds the gain by relaxing as found on the relaxation's coarser k-points.", "Relaxing moves the nearest atoms: 6 Te by 0.06 to 0.19 Å outwards. One Tl atom moves into the empty site and leaves its own, so the defect is an antisite beside a vacancy of Tl. The distances that shorten by 0.4 Å or more, to under 3.6 Å, are 1 Te–Tl from 3.65 to 3.21 Å, 1 Te–Tl from 6.30 to 3.30 Å, 1 Te–Tl from 6.47 to 3.39 Å and 1 Te–Tl from 6.60 to 3.39 Å.", "It has no moment in this cell, where both spins share an odd number of electrons equally, though a lone vacancy would have at least one unpaired. The crystal's gap in r²SCAN+rVV10 is 0.67 eV, and the vacancy leaves 3.0 holes in the valence band or near it. Electrons or holes crowd the band of so small a cell, and an estimate of that, 0.54 eV, has been taken off the energy. Even so, the vacancy's energy can lie 0.5 eV from a lone one's.", "A learned potential (PET-OMat) gave DFT its first guess. It also pushed the atoms around this vacancy to look for other minima, and the lowest that it reached in that way led DFT to a higher form. Four further starting structures for DFT had a new bond between two of the vacancy's anions, or one anion moved into the empty site. Those gave no clearly lower form. The potential also relaxed nearby atoms of other elements into the empty site. Only its lowest result was a further starting structure for DFT, with one Tl moved in from 4.1 Å away. That led to the lowest form. No run began with a new bond between the anions around the site that the Tl left, which might lower the form with the moved Tl. A form with the site still empty could persist behind a barrier, which wasn't calculated. Such a search can miss a still lower form. Also relaxed: the same site from its first guess, 0.12 eV higher (its largest move is Tl's 0.38 Å); the same site from a pushed guess, 0.43 eV higher (its largest move is Te's 0.96 Å and its shortest new contact is Te–Te at 2.82 Å); the same site from a starting structure with an anion in the empty site, 0.93 eV higher (its largest move is Te's 2.63 Å and its shortest new contact is Te–Te at 2.79 Å); the same site from a starting structure with bonded anions, 0.99 eV higher; the same site from a starting structure with an anion in the empty site, 1.09 eV higher. Part of that comparison is only on the relaxation's coarser k-points.", "The remaining notes are on the crystal's structure and ground state.", "The earlier builds can't add it with PAW files that hold 4f electrons in the core. The two runs' gaps are 0.45 eV with the coupling and 0.67 eV without it, and the gap that is given adds that change to the ground state's own."]}, "run_times": {"this_property": ["The learned potential PET-OMat, relaxations of a supercell with a vacancy (63 atoms, 1 defect position): 36 s on 16 vCPUs (AMD EPYC).", "Our DFT code, r²SCAN+rVV10 relaxation in a fixed cell, 7 runs (63 atoms, 4 k-points): from 30 s (5 steps) to 87 s (11 steps) on 16 vCPUs (AMD EPYC), summing to 6.6 min.", "Our DFT code, r²SCAN+rVV10 single point, 17 runs: from 10 s (16 atoms, 108 k-points) to 62 s (63 atoms, 4 k-points, spin-polarised) on 16 vCPUs (AMD EPYC), summing to 12 min.", "Our DFT code, r²SCAN+rVV10 single point (16 atoms, 16 k-points): 9 s on 4 vCPUs (AMD EPYC).", "Our DFT code, r²SCAN+rVV10 relaxation in a fixed cell, 2 runs (4 k-points): 61 s (64 atoms, 5 steps) and 99 s (63 atoms, 7 steps) on 16 vCPUs (Intel Xeon).", "Our DFT code, r²SCAN+rVV10 single point, 6 runs: from 92 s (63 atoms, 4 k-points, spin-polarised) to 9.1 min (64 atoms, 3×3×3 k-mesh) on 16 vCPUs (Intel Xeon), summing to 22 min.", "Together these used 12 vCPU-hours.", "Its runs, timed or not, include those on the perfect crystal, but not any shared ones behind its element's energy.", "Besides those, the learned potential PET-OMat, relaxations with an atom of another element moved into the empty site: 3 min on 16 vCPUs (Intel Xeon), for 64 vacancies at once."]}}